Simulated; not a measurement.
{"formula": "SnAs4Te7", "space_group": "P-3m1", "property": "band gap under pressure", "method": {"name": "r²SCAN+rVV10, from cells of slightly less and more volume with the shape and atoms relaxed, at 0 K", "program": "dft", "known_error": "In our tests of r²SCAN on nine mostly stiff crystals without moments, the gap's dE/d ln V was on average 1.0 eV from the measured one and its dE/dP 7 meV per GPa, though a soft crystal's error per GPa can be many times that."}, "notes": ["Its molecules, chains or layers are only weakly bound to one another, so the modulus, and any slope per GPa, is rough.", "The remaining notes are on the crystal's structure and ground state.", "With spin–orbit coupling a gap in r²SCAN+rVV10 is usually too narrow, so it needn't be nearer the real one than the gap without."], "caution": "Some of these results are doubtful; see the notes after them.", "structure": {"cell": {"a": 4.117, "c": 23.395}, "sites": [["Sn", "1a", 0, 0, 0], ["As", "2d", "1/3", "2/3", 0.1635], ["As", "2d", "1/3", "2/3", 0.4225], ["Te", "1b", 0, 0, 0.5], ["Te", "2c", 0, 0, 0.229], ["Te", "2d", "1/3", "2/3", 0.6445], ["Te", "2d", "1/3", "2/3", 0.9154]], "relaxed_in": "r²SCAN+rVV10", "starting_structure": "a calculated one from the Open Quantum Materials Database"}, "values": {"gap_slope_with_pressure_meV_per_GPa": -104, "gap_slope_with_log_volume_eV": 3.18, "least_direct_gap_slope_with_log_volume_eV": 3.76, "hydrostatic_bulk_modulus_GPa": 30.5}, "ground_state": {"method": "r²SCAN+rVV10", "program": "dft", "energy_above_hull_meV_per_atom": 27, "band_gap_eV": 0.26, "band_gap_with_spin_orbit_eV": 0.0, "magnetic_order": "none"}, "notes_on_the_results": {"notes": ["With 1% less and more volume (steps of 0.01 in ln V), and the shape and atoms relaxed, the pressure changes by +0.32 and −0.29 GPa, which is a bulk modulus of 30.5 GPa. Each 1% of volume changes a by 0.12% and c by 0.77%.", "The r²SCAN+rVV10 gap changes by −32 meV when squeezed and by +31 meV when stretched, so dE/d ln V is 3.18 eV and dE/dP is −104.3 meV per GPa.", "The least direct gap changes by −38 meV when squeezed and by +37 meV when stretched, so its dE/d ln V is 3.76 eV and its dE/dP is −123.2 meV per GPa.", "Its elastic constants give a hydrostatic bulk modulus of 32.5 GPa instead, so the modulus and any slopes are rough.", "Spin–orbit coupling closes the gap in r²SCAN+rVV10, so these values, which leave it out, may be far off.", "The remaining notes are on the crystal's structure and ground state.", "In r²SCAN+rVV10, a gap as narrow as this crystal's is often half the real one, or less."]}, "run_times": {"this_property": ["r²SCAN+rVV10 relaxation in a fixed cell, 5 runs (12 atoms, 144 k-points): from 7 s (1 step) to 15 s (5 steps) on 16 vCPUs (AMD EPYC), summing to 52 s.", "r²SCAN+rVV10 single point with band energies, 3 runs (12 atoms, 144 k-points, bands at 76 k-points): 9 to 13 s each on 16 vCPUs (AMD EPYC), summing to 34 s.", "Together these used 23 vCPU-minutes."]}}